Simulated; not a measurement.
{"formula": "BaTlInAs2", "space_group": "C2/m", "property": "refractive index and optical absorption", "method": {"name": "r²SCAN+rVV10 by independent particles, moved to HSE06's gap, without excitons, local fields, phonons or spin–orbit coupling", "program": "dft", "known_error": "In our tests on 54 crystals with direct gaps over 1.2 eV, it missed the refractive index measured below the gap by 3% on average, while Abbe numbers were about a quarter too high, and absorption near the edge was often only half the measured."}, "notes": ["If p, d or f levels of Tl form a band edge, spin–orbit coupling mixes them, which can brighten a weak or forbidden transition, though not one that parity forbids, and can shrink the spread between polarisations.", "Coordinates of k are in the reciprocal axes of the conventional cell."], "caution": "Some of these results are doubtful; see the notes after them.", "structure": {"cell": {"a": 16.634, "b": 4.464, "c": 9.57, "beta": 121.69}, "sites": [["Ba", "4i", 0.227, 0, 0.2265], ["Tl", "4i", 0.4337, 0, 0.1058], ["In", "4i", 0.0729, 0, 0.4364], ["As", "4i", 0.1209, 0, 0.7543], ["As", "4i", 0.3641, 0, 0.633]], "relaxed_in": "r²SCAN+rVV10", "starting_structure": "a calculated one from the Alexandria database"}, "values": {"refractive_index_at_long_wavelengths": 3.64, "electronic_permittivity": 13.2, "refractive_index_at_589_nm": 4.14, "refractive_index_at_589_nm_by_polarisation": {"along b": 3.9, "at 11° from c": 4.21, "at 43° from a": 4.32}, "birefringence_at_long_wavelengths": 0.042, "birefringence_at_589_nm": 0.417, "abbe_number": null, "onset_of_direct_absorption_at_1_per_μm_eV": 1.01, "onset_above_band_gap_eV": 0.67, "onset_of_direct_absorption_at_10_per_μm_eV": 1.51, "direct_absorption_at_589_nm_per_μm": 26, "efficiency_of_an_ideal_solar_cell_0.5_μm_thick_by_direct_absorption_percent": 4.2}, "ground_state": {"method": "r²SCAN+rVV10", "program": "dft", "energy_above_hull_meV_per_atom": 35, "magnetic_order": "none"}, "notes_on_the_results": {"notes": ["Every transition is moved up by 0.19 eV, which makes the least direct gap 0.92 eV, as in HSE06. The band gap in HSE06 is 0.33 eV, and without phonons nothing is absorbed between the two.", "The transition across r²SCAN+rVV10's least direct gap, at a point near k = (0.17, 0, −0.54), is weak: its Kane energy 2|p|²/m is 0.06 eV, as a mean over polarisations. The first transition at that point whose mean Kane energy is 1 eV or more lies 0.52 eV higher.", "Some polarisation reaches 1 per μm at 0.98 eV, and at 1.10 eV all of them do, a spread of 0.12 eV. The first polarisation lies along b and the last at 8° from a, 90° apart.", "Up to 8 eV, the mean ε₂, smoothed by 0.1 eV, has a peak of 19 at 3.5 eV.", "Light of 589 nm lies above the direct gap, so the index there is the real part of a complex one, which we haven't tested and which can change fast with the wavelength. The mean index rises by 0.0433 from 656 to 486 nm, for an Abbe number of 72.4, which doesn't count, since the crystal absorbs at or near those wavelengths.", "Sunlight (AM1.5G) offers 68.3 mA/cm² above the band gap of 0.33 eV, of which a film 500 nm thick on a mirror, with no reflection at its front, absorbs 48.1 by direct transitions. With only the radiative loss of a perfect absorber with that gap, a film's efficiency would be 4.2%. With so indirect a gap a real film also absorbs with a phonon's help, as silicon does, and could be far more efficient.", "Spin–orbit coupling, which is left out, narrows the least direct gap by 0.07 eV, and may move the onsets by as much.", "The onsets share the error of HSE06's gap. In our tests on 27 semiconductors to which it gave under 1 eV, HSE06 missed the measured gap by 0.2 eV on average.", "The remaining notes are on the crystal's structure and ground state.", "The crystal's relaxation moved far from the starting structure.", "In r²SCAN+rVV10, a gap as narrow as this crystal's is often half the real one, or less."]}, "run_times": {"this_property": ["HSE06 single point with band energies, 3 runs (10 atoms, 60 k-points): from 35 s (bands at 10 k-points) to 51 s (bands at 8 k-points) on 16 vCPUs (Intel Xeon), summing to 2.3 min.", "r²SCAN+rVV10 single point with independent-particle optics (10 atoms, 120 k-points, 130 bands, k·p interpolation between the k-points): 2.7 min on 4 vCPUs (Intel Xeon).", "r²SCAN+rVV10 single point with independent-particle optics (10 atoms, 120 k-points, 1 k-point for the optics, 27 empty bands): 81 s on 4 vCPUs (Intel Xeon).", "Together these used 52 vCPU-minutes."]}}